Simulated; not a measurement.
{"formula": "ThP2O7", "space_group": "Pa-3", "property": "Seebeck coefficient against doping and temperature", "of": {"carriers": "electrons"}, "method": {"name": "Boltzmann equation at a constant relaxation time, on r²SCAN's bands with spin–orbit coupling", "program": "The DFT code and BoltzTraP2 26.3.1", "known_error": "In our only tests with gaps over 1 eV in r²SCAN, on three oxides and TiCoSb, whose gaps reach 2.2 eV, it fell short of all 14 measured coefficients, typically by a third. Our checks add no k-points between the lines that a note describes, so a value can occasionally be off by several times what they show, above all where many bands cross near an edge, as in a supercell."}, "notes": ["Each mass is that of one parabolic band with as many electrons and the same conductivity or Seebeck coefficient.", "While one sign of carrier conducts, the coefficient depends on how the relaxation time changes with energy, and not on its length. The second set of values has scattering in proportion to the density of states, which in doped crystals missed measurements by more, nearly always falling short, and sometimes had the wrong sign.", "Doping only moves the Fermi level in the static crystal's bands, which is crude at 10²¹ per cm³. Phonon drag and polarons are left out, and whether the crystal can be so doped or so heated isn't calculated.", "The remaining notes are on the crystal's structure and ground state.", "A real form can lie above another if it is made at high pressure or temperature. DFT can also misrank two forms, as r²SCAN puts rutile above anatase, and hcp Co above bcc.", "The gap in r²SCAN is typically 20 to 30% too narrow, by our tests."], "caution": "Some of these results are doubtful; see the notes after them.", "values": {"net_doping_per_cm3": [1e+18, 1e+19, 1e+20, 1e+21], "seebeck_coefficient_microvolt_per_K": {"300 K": [-811, -613, -414, -208], "600 K": [-893, -695, -497, -303], "900 K": [-1022, -824, -626, -434]}, "seebeck_coefficient_with_scattering_by_density_of_states_microvolt_per_K": {"300 K": [null, null, null, null], "600 K": [-1156, -958, -758, -553], "900 K": [-1062, -863, -664, -459]}, "conductivity_over_relaxation_time_1e18_per_ohm_m_s": {"300 K": [5.2e-05, 0.00052, 0.0052, 0.048], "600 K": [3.4e-05, 0.00034, 0.0034, 0.032], "900 K": [null, null, null, null]}, "fermi_level_above_the_conduction_band_bottom_eV": {"300 K": [-0.23, -0.17, -0.11, -0.05], "600 K": [-0.47, -0.35, -0.23, -0.11], "900 K": [-0.71, -0.53, -0.35, -0.17]}, "conductivity_mass_in_electron_masses": {"300 K": [540, 540, 550, 590], "600 K": [830, 830, 830, 870], "900 K": [null, null, null, null]}, "seebeck_mass_in_electron_masses": {"300 K": [12, 12, 12, 10], "600 K": [11, 11, 11, 11], "900 K": [20, 20, 20, 21]}, "highest_power_factor_over_relaxation_time_1e10_W_per_m_K2_s": {"300 K": 0.21, "600 K": 0.3, "900 K": null}, "doping_at_that_power_factor_per_cm3": {"300 K": 1e+21, "600 K": 1e+21, "900 K": null}, "seebeck_coefficient_at_that_power_factor_microvolt_per_K": {"300 K": -208, "600 K": -303, "900 K": null}, "gap_of_these_bands_eV": 6.07}, "structure": {"cell": {"a": 8.983}, "sites": [["Th", "4a", 0, 0, 0], ["P", "8c", 0.3988, 0.3988, 0.3988], ["O", "4b", 0.5, 0.5, 0.5], ["O", "24d", 0.0557, 0.7392, 0.4291]], "relaxed_in": "r²SCAN", "starting_structure": "a calculated one from the Materials Project"}, "ground_state": {"method": "r²SCAN", "program": "dft", "energy_above_hull_meV_per_atom": 19, "magnetic_order": "none"}, "notes_on_the_results": {"notes": ["The electrons are so heavy that they may hop rather than move in bands, which the calculation assumes.", "The bands have a gap of 6.07 eV, against a gap of 6.08 eV without spin–orbit coupling. r²SCAN puts empty f bands too low and filled ones too high, so these results would be unreliable if the narrow f bands of Th lay near a band edge, which this calculation doesn't tell.", "Within 0.3 eV of their bottom, the conduction bands have minima at Γ (one valley), at R (one valley, shared by 3 bands, 0.01 eV higher), at Γ (one valley, 0.17 eV higher), at R (one valley, 0.28 eV higher) and further off at other points. Valleys with a barrier of under 15 meV between them count as one. Where two bands cross, the interpolation can make the crossing look like a valley.", "The sums count the calculated bands' states within 1.2 eV of the band edges, with BoltzTraP2's limit on the Fermi function's argument (fd._FD_XMAX) set to 60. For the second set, our script finds the mean squared velocity at each energy in bins of 0.005 meV, on up to eight randomly shifted k-meshes.", "BoltzTraP2 interpolated the bands from 49 k-points that symmetry leaves distinct, and misses further points near the edges by about 1 meV. The crystal's lattice planes lie up to 9.0 Å apart, so each k-point near a band edge was put on a line of 12 across the zone, at right angles to those planes. As a check, the sums were repeated with lines of half as many, with other random shifts. That changes the given tables of Seebeck coefficients and conductivities by 3% or less, with a coefficient's size taken as at least 86 μV/K and at most 500. Any that it changes by over 5%, or doesn't give, is null, as is an axis's coefficient wherever its conductivity is. So is any mass or power factor that rests on one, or itself changes by over 10%, or whose best doping isn't settled.", "The highest power factor is sought among the dopings of 10¹⁷ to 10²¹ per cm³ that give the coefficient the carriers' own sign, and leave the Fermi level within 0.5 eV of the gap. At 300 and 600 K it is still rising at one of those limits.", "The remaining notes are on the crystal's structure and ground state.", "Another structure of this formula, one built by analogy with a form of UP₂O₇, in space group P2_12_12_1, lies 7 meV per atom below the crystal."]}, "run_times": {"this_property": ["r²SCAN+SOC single point with band energies, 2 runs (40 atoms, 3×3×3 k-mesh): 32 s (bands at 8 k-points) and 92 s (bands at 26 k-points) on 16 vCPUs (Intel Xeon).", "r²SCAN+SOC single point with band energies (40 atoms, 3×3×3 k-mesh, bands at 45 k-points): 3.3 min on 16 vCPUs (Intel Xeon).", "BoltzTraP2, band interpolation and Boltzmann transport, 2 runs (40 atoms, 52 bands): 27 s (49 irreducible k-points) and 29 s (24 irreducible k-points) on 4 vCPUs (AMD EPYC).", "BoltzTraP2, band interpolation and search for valleys (40 atoms, 52 bands, 10 irreducible k-points): 2 s on 4 vCPUs (AMD EPYC).", "Together these used 90 vCPU-minutes."]}}